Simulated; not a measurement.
{"formula": "CuBe2GaS4", "space_group": "I-42m", "property": "lattice thermal conductivity", "of": {"temperature_K": 300}, "method": {"name": "the phonons' Boltzmann equation with three-phonon, four-phonon and isotope scattering, and wave-like tunnelling between branches, on forces from r²SCAN", "program": "The DFT code, phono3py 4.13 and FourPhonon 1.3, with our own scripts for the force constants", "known_error": "In our test of r²SCAN near 300 K on 44 crystals that are bonded in three dimensions, it lay typically 13% above single crystals' measured values and 50% above polycrystals', and one in ten was off by a factor of 2."}, "notes": ["The crystal is taken as perfectly ordered, and any mixing of its elements on one kind of site, as in a solid solution, would usually lower the conductivity, and greatly if their masses differ widely.", "The conductivity is a mean over directions, for the perfect lattice as it is at 0 K, whether or not that survives to this temperature.", "The force constants were fitted to the forces in 140 randomly displaced supercells, with Born charges found by perturbation theory with r²SCAN.", "The strongest bonds set the cubic forces' share, which says little of a loosely held atom.", "The carriers' medians are weighted by the heat that each mode carries, and that of the free path needn't be the product of the other two. These medians follow whichever modes still carry the heat, so more scattering can raise them.", "Branches are counted from the lowest at each wavevector.", "The phonons' mesh has 1,210 wavevectors, and a listed mode's share of the heat is that of all its equivalent wavevectors together. The modes nearest Γ also stand for the longer waves that the mesh misses, so their shares, and those of the lowest frequencies, depend on the mesh.", "Tunnelling between branches is in the conductivity, and is left out of the shares of the heat and of the medians.", "The grains' walls are taken to scatter every phonon. The values by axis within one grain have the bulk crystal's tunnelling.", "Wavevectors q are in the reciprocal axes of the conventional cell.", "The remaining notes are on the crystal's structure and ground state.", "r²SCAN puts Cu's and Ag's filled d levels too high, so such a compound's gap is typically 0.6 to 1.1 eV too narrow, and can close."], "structure": {"cell": {"a": 5.076, "c": 10.202}, "sites": [["Cu", "2a", 0, 0, 0], ["Be", "4d", 0, 0.5, 0.25], ["Ga", "2b", 0, 0, 0.5], ["S", "8i", 0.2495, 0.2495, 0.1363]], "relaxed_in": "r²SCAN", "starting_structure": "a calculated one, made by putting other elements into a structure from the Materials Project or the Crystallography Open Database and relaxing it with the learned potential PET-OMat"}, "values": {"conductivity_W_per_m_K": 20, "conductivity_by_axis_W_per_m_K": {"a": 21, "b": 21, "c": 17}, "isotopically_pure_conductivity_W_per_m_K": 21, "conductivity_in_100_nm_grains_W_per_m_K": 8.4, "conductivity_by_axis_within_one_100_nm_grain_W_per_m_K": {"a": 9.8, "b": 9.8, "c": 5.6}, "frequency_below_which_heat_is_carried_in_100_nm_grains_cm-1": {"50%": 89, "90%": 220}, "percent_of_heat_by_the_lowest_three_branches_in_100_nm_grains": 61, "lattice_thermal_diffusivity_mm2_per_s": 9.7, "isochoric_heat_capacity_MJ_per_m3_K": 2.07, "heat_carriers": {"median_free_path_nm": 170, "median_speed_km_per_s": 3.2, "median_lifetime_ps": 54, "percent_of_heat_capacity_that_carries_half_the_heat": 0.82}, "frequency_below_which_heat_is_carried_cm-1": {"50%": 59, "90%": 185}, "percent_of_heat_by_frequency_cm-1": {"0 to 25": 3, "25 to 50": 33, "50 to 75": 29, "75 to 100": 17, "100 to 125": 2, "125 to 150": 1, "150 to 175": 4, "175 to 200": 4, "200 to 225": 4, "over 225": 4}, "percent_of_heat_by_branch": {"1": 39, "2": 24, "3": 19, "4": 1, "5": 1, "6": 1, "7 to 24": 16}, "modes_that_carry_the_most_heat": [{"branch": 1, "at": "q = (1/11, 0, 1/5)", "equivalent_wavevectors": 8, "frequency_cm-1": 28, "speed_km_per_s": 3.1, "lifetime_ps": 380, "percent_of_heat": 6.1}, {"branch": 3, "at": "q = (1/11, 0, 0)", "equivalent_wavevectors": 4, "frequency_cm-1": 37, "speed_km_per_s": 6.0, "lifetime_ps": 130, "percent_of_heat": 4.2}, {"branch": 3, "at": "q = (1/11, 0, 1/5)", "equivalent_wavevectors": 8, "frequency_cm-1": 60, "speed_km_per_s": 6.2, "lifetime_ps": 60, "percent_of_heat": 4.0}, {"branch": 1, "at": "q = (1/11, 0, 0)", "equivalent_wavevectors": 4, "frequency_cm-1": 24, "speed_km_per_s": 4.1, "lifetime_ps": 190, "percent_of_heat": 3.0}, {"branch": 1, "at": "q = (1/11, 1/11, 0)", "equivalent_wavevectors": 4, "frequency_cm-1": 26, "speed_km_per_s": 3.0, "lifetime_ps": 370, "percent_of_heat": 2.7}, {"branch": 2, "at": "q = (1/11, 0, 0)", "equivalent_wavevectors": 4, "frequency_cm-1": 26, "speed_km_per_s": 4.1, "lifetime_ps": 140, "percent_of_heat": 2.3}, {"branch": 3, "at": "q = (0, 0, 1/5)", "equivalent_wavevectors": 2, "frequency_cm-1": 42, "speed_km_per_s": 6.3, "lifetime_ps": 110, "percent_of_heat": 2.2}, {"branch": 3, "at": "q = (1/11, 1/11, 0)", "equivalent_wavevectors": 4, "frequency_cm-1": 56, "speed_km_per_s": 6.1, "lifetime_ps": 71, "percent_of_heat": 2.1}], "heat_capacity_weighted_anharmonic_linewidth_percent_of_frequency": 0.78, "cubic_forces_at_classical_thermal_displacements_percent_of_harmonic": 17, "four_phonon_percent_of_heat_carrying_phonons_scattering": 10, "tunnelling_percent_of_conductivity": 1}, "ground_state": {"method": "r²SCAN", "program": "dft", "energy_above_hull_meV_per_atom": 27, "magnetic_order": "none"}, "notes_on_the_results": {"notes": ["The conductivity would be 12% higher without four-phonon scattering, and 1% lower in the relaxation-time approximation.", "Our own correction for the longest sound waves, which phono3py's mesh samples poorly, gives 14% of the conductivity.", "By the fitted force constants, the lowest optical mode at Γ is 126 cm⁻¹, moving the atoms mostly along c, with 56% of its kinetic energy on Cu, 32% on Ga and 11% on S; and the lowest mode of the waves that double the cell, at q = (1/2, 1/2, 0), is 86 cm⁻¹, moving the atoms mostly perpendicular to c, with 57% of its kinetic energy on Cu, 22% on Ga and 20% on S.", "A separate calculation of its harmonic spectrum, by frozen waves, found no imaginary mode at its own wavevectors."]}, "run_times": {"this_property": ["Drawing of randomly displaced supercells: 2 s on 4 vCPUs (AMD EPYC).", "r²SCAN single point, 64 runs: from 7 s (24 atoms, 32 k-points) to 16 s (40 atoms, 16 k-points) on 16 vCPUs (AMD EPYC), summing to 11 min.", "r²SCAN single point, 80 runs: from 11 s (24 atoms, 16 k-points) to 26 s (40 atoms, 9 k-points) on 4 vCPUs (AMD EPYC), summing to 24 min.", "r²SCAN DFPT permittivity and Born charges with their ground state (8 atoms, 128 k-points, further k-points of its own for the field's response): 21 s on 4 vCPUs (AMD EPYC).", "phono3py and FourPhonon, phonon Boltzmann transport with three-phonon scattering and randomly sampled four-phonon processes, after a fit of force constants to given forces (8 atoms, 1,210 three-phonon q-points): 3.1 min on 16 vCPUs (AMD EPYC).", "Together these used 5.3 vCPU-hours."]}}